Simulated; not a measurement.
{"formula": "C13H12ClCuN9S", "space_group": "Cmc2_1", "property": "effective masses", "method": {"name": "r²SCAN+rVV10 without spin–orbit coupling or phonons, as the bare bands' conductivity masses, averaged over each edge's carriers at 300 K", "program": "The DFT code and BoltzTraP2 26.3.1"}, "notes": ["A carrier's mass is the harmonic mean over directions.", "The distance to the next band is the least at one k-point, among the states within 0.1 eV of the edge.", "A density-of-states mass is that of one band with both spins which would hold as many carriers.", "The moments are held in their order, which a real crystal may have lost at 300 K. Another order, even of nearly the same energy, can halve or double a heavy mass.", "Values are capped at 50 mₑ. A heavier mass is only rough, and the interpolation's noise can make it far too light.", "Coordinates of k are in the reciprocal axes of the conventional cell.", "The remaining notes are on the crystal's structure and ground state.", "Without a U, the gap in r²SCAN+rVV10 of a compound with moments on an open d shell can be several times too narrow.", "r²SCAN+rVV10 can choose the wrong magnetic order, or give one to a crystal that really has none."], "caution": "Some of these results are doubtful; see the notes after them.", "structure": {"cell": {"a": 12.88, "b": 9.09, "c": 12.76}, "sites": [["Cu", "4a", 0, 0.1036, -0.0027], ["C", "4a", 0, 0.1588, 0.3088], ["C", "8b", 0.1359, 0.0947, 0.6541], ["C", "8b", 0.1414, 0.3374, 0.8699], ["C", "8b", 0.2096, 0.1792, 0.9759], ["C", "8b", 0.2083, 0.0652, 0.0525], ["C", "8b", 0.2411, 0.1045, 0.6691], ["C", "8b", 0.2471, 0.3541, 0.8645], ["N", "4a", 0, 0.0581, 0.367], ["N", "8b", 0.1161, 0.0116, 0.0809], ["N", "8b", 0.1186, 0.2275, 0.9397], ["N", "8b", 0.2111, 0.2473, 0.4319], ["N", "8b", 0.2145, 0.5023, 0.6044], ["H", "8b", 0.0759, 0.1585, 0.6906], ["H", "8b", 0.0827, 0.4008, 0.8301], ["H", "8b", 0.1341, 0.2642, 0.4482], ["H", "8b", 0.1365, 0.481, 0.5934], ["H", "8b", 0.2043, 0.0718, 0.3205], ["H", "8b", 0.2118, 0.3266, 0.2185], ["S", "4a", 0, 0.2989, 0.2291], ["Cl", "4a", 0, 0.3841, 0.5353]], "relaxed_in": "r²SCAN+rVV10", "starting_structure": "a measured one from the Crystallography Open Database"}, "values": {"electron_mass_mₑ": "over 50", "electron_masses_by_direction_mₑ": {"along a": "over 50", "along c": "over 50", "along b": "over 50"}, "electron_density_of_states_mass_mₑ": 18, "effective_density_of_conduction_states_at_300_K_per_cm3": 2e+21, "conduction_bottom_at": "zone-boundary point k = (0.5, 0.5, 0)", "distance_to_the_next_conduction_band_of_its_spin_eV": 0.0, "distance_to_the_conduction_bottom_of_the_other_spin_eV": 1.48, "hole_mass_mₑ": 12, "hole_masses_by_direction_mₑ": {"along c": 5.9, "along b": 19, "along a": 34}, "hole_density_of_states_mass_mₑ": 7.1, "effective_density_of_valence_states_at_300_K_per_cm3": 4.8e+20, "valence_top_at": "zone-boundary point k = (0.5, 0.5, 0)", "distance_to_the_next_valence_band_of_its_spin_eV": 0.0, "distance_to_the_valence_top_of_the_other_spin_eV": 0.1}, "ground_state": {"method": "r²SCAN+rVV10", "program": "dft", "energy_above_hull_meV_per_atom": 192, "magnetic_order": "ferromagnetic", "kind_of_order_is_decided_in_this_method": false}, "notes_on_the_results": {"notes": ["Electrons, whose edge lies at the zone-boundary point k = (0.5, 0.5, 0): 250 mₑ along a, 380 along c and 770 along b, with a harmonic mean of 380. Their density-of-states mass, that of one band with both spins which would hold as many carriers as all their valleys do, is 18.3 mₑ. At the edge's own wavevector, the next band of its spin lies 0.01 eV higher. Among the states within 0.1 eV of the edge, that vertical distance falls to zero. The other spin's edge lies about 1.48 eV higher.", "HSE06 puts the valence top at Γ, so the holes' masses may differ from these.", "The gap of these bands, 1.37 eV, is well under HSE06's, 3.09, but HSE06 can overstate the gaps of such compounds, so either may be the nearer.", "A check of the slopes at some points suggests that the interpolation makes the holes about 11% too heavy.", "The remaining notes are on the crystal's structure and ground state.", "The magnetic order is undecided, since the lowest states are too close to rank with confidence."], "on_the_method": {"known_error": "We have no test on magnets or on crystals of molecules or on bands as narrow as its electrons' and holes', whose masses depend strongly on the functional, and whose real carriers often hop as small polarons."}}, "run_times": {"this_property": ["r²SCAN+rVV10 single point with band energies, 6 runs (74 atoms, 48 k-points, spin-polarised): from 37 s (bands at 2 k-points) to 10 min (bands at 320 k-points) on 16 vCPUs (Intel Xeon), summing to 27 min.", "BoltzTraP2, band interpolation and Boltzmann transport (74 atoms, 18 bands, 162 irreducible k-points): 6 s on 4 vCPUs (AMD EPYC).", "Together these used 7.1 vCPU-hours."]}}